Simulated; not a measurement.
{"formula": "Sr3Ga2P4", "space_group": "C2/c", "property": "point defect", "of": {"defect": "Li on Sr's site", "site": ["Sr", "4e", 0, 0.1003, 0.25]}, "method": {"name": "r²SCAN supercell at one k-point, searched from several starting structures in PBEsol, corrected for its size, and set against HSE06's band edges", "program": "VASP 6.6.1, with our DFT code for the band edges and the permittivity, and pydefect 0.10.1 for the correction", "known_error": "Twenty-four acceptors' levels were 0.26 eV from measured ones on average, and mostly too deep; formation energies were 0.5 eV off for Schottky and Frenkel pairs, nearly all in halides, and a like calculation of neutral oxygen vacancies was 0.8 eV off."}, "notes": ["Charges from +1 to −1 were calculated, in a supercell of 54 atoms whose images lie 10.2 Å apart. There, at one mean-value k-point, away from Γ, VASP relaxed eleven defect structures with PBEsol, and then, with r²SCAN, the best at each charge that the defect held. A relaxation stops, often at its first step in the second functional, once it is predicted to gain under 4 meV more in the first or 8 meV in the second, and that gain is counted. One that runs out of steps may have up to 50 meV left. The size correction (after Kumagai and Oba) uses a static permittivity of 14.8 to 18.5 by axis. Of two sites it is on the one that is lowest at a charge of −1, by 0.01 eV in PBEsol. Its other charges were started only there, and on another site its levels may differ.", "This Li has no valence electron left to give once the defect's charge is −1, so at +1 the further holes are on the host's atoms. Only the nearest neighbours are listed, so longer bonds may be left out.", "The remaining notes are on the crystal's structure and ground state.", "The gap in r²SCAN is typically 20 to 30% too narrow, by our tests."], "caution": "The crystal's structure or ground state is in some doubt; see the notes after the results.", "structure": {"cell": {"a": 13.201, "b": 10.219, "c": 6.661, "beta": 90.41}, "sites": [["Sr", "4e", 0, 0.1003, 0.25], ["Sr", "8f", 0.1235, 0.3712, 0.5393], ["Ga", "8f", 0.2037, 0.1205, 0.9174], ["P", "8f", 0.1194, 0.3231, 0.0224], ["P", "8f", 0.1581, 0.0817, 0.5757]], "relaxed_in": "r²SCAN", "starting_structure": "a calculated one from the Materials Project"}, "values": {"host_band_gap_eV": 1.77, "stable_charges": [1, -1], "transition_levels": [{"charges": "+1/-1", "above_valence_band_eV": 0.31, "below_conduction_band_eV": 1.46}], "formation_energy_with_fermi_level_at_valence_band_top_eV": {"+1": 0.77, "-1": 1.39}, "formation_energy_with_fermi_level_in_mid_gap_eV": 0.5, "growth_for_these_energies": {"favours_the_defect": "most", "chemical_potentials_from_elements_at_0_K_eV": {"Li": -1.24, "Sr": -2.24}, "in_equilibrium_with": ["solid GaP from the Materials Project", "solid Sr₃P₄ from the Materials Project", "solid LiSrGaP₂ from our own calculations"]}}, "ground_state": {"method": "r²SCAN", "program": "our DFT code", "energy_above_hull_meV_per_atom": 0, "magnetic_order": "none"}, "notes_on_the_results": {"notes": ["Aligned by the mean electrostatic potential, HSE06's valence-band top lies 0.24 eV below r²SCAN's, and its conduction-band bottom 0.11 eV above r²SCAN's, whose gap is 1.42 eV with the supercell's settings. Unless it is said below, a deep level stays put while those edges move, so its depth changes by that edge's shift.", "The level (+1/−1) takes more than one electron at once (negative U), and there the charge 0 lies 0.29 eV higher by a hydrogen-like estimate.", "At a charge of −1, it has 4 P at 2.68 to 2.98 Å and 2 Ga at 3.49 Å, where Sr had 6 P at 3.01 to 3.16 Å and 2 Ga at 3.50 Å (of which 2 P are now 3.56 to 3.59 Å away), and lies 0.4 Å off the site. At a charge of +1, it has 5 P at 2.57 to 3.10 Å and 1 Ga at 3.13 Å, where Sr had 6 P at 3.01 to 3.16 Å and 2 Ga at 3.50 Å (of which 1 Ga is now 3.98 Å away and 1 P is now 3.69 Å away), and lies 0.5 Å off the site, and one P atom has moved 1.1 Å towards the defect's site, and two P have formed a bond of 2.25 Å.", "With the Fermi level less than 0.39 eV below the conduction-band bottom its energy is below zero, so it would form until it had pushed the Fermi level back.", "The remaining notes are on the crystal's structure and ground state.", "Learned potentials relaxed some other structures of this formula and put them higher, and DFT didn't calculate them, so one may still be lower."]}, "run_times": {"this_property": ["Our DFT code, r²SCAN single point (18 atoms, 24 k-points): 11 s on 4 vCPUs (AMD EPYC).", "Our DFT code, HSE06 single point with band energies (18 atoms, 36 k-points, bands at 4 k-points): 2.8 min on 32 vCPUs (AMD EPYC).", "Our DFT code, r²SCAN single point with band energies (18 atoms, 50 k-points, bands at 4 k-points): 15 s on 4 vCPUs (AMD EPYC).", "Our DFT code, r²SCAN DFPT Γ-point phonons, permittivity and Born charges with their ground state (18 atoms, 32 k-points, further k-points of its own for the field's response): 2.4 min on 16 vCPUs (AMD EPYC).", "pydefect, finite-size charge corrections, 10 runs: 2 to 3 s each on 4 vCPUs (AMD EPYC), summing to 25 s.", "Its runs, timed or not, include those on the perfect crystal, and any on an element, but not those behind its hull of competing phases."]}}